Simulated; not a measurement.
{"formula": "Sr2RuO4", "space_group": "I4/mmm", "property": "the elastic constants, and the bulk, shear and Young's moduli", "method": {"name": "small strains, starting from the crystal as relaxed in BLYP", "program": "our DFT code", "run_in": "BLYP", "as_run": ["Our DFT code strained the relaxed crystal, in BLYP."], "in_general": "The cell is strained slightly along each independent direction, its atoms are relaxed, and the elastic constants are read from the stresses, in the ground state's own method and magnetic order. The moduli are Hill's means for a dense polycrystal at 0 K. They say how a perfect crystal gives at first, and nothing of when it yields or breaks. Our DFT code, VASP or ABINIT gives the forces and stresses, and our own scripts fit the constants to them. Outside our DFT code they also relax the atoms, and they correct VASP's stress for its cutoff.", "caveats": ["The ground state's runs didn't search the filling of the open d or f shell, so a state of lower energy, perhaps with a gap, may have been missed."]}, "notes": ["Our DFT code strained the relaxed crystal, in BLYP."], "structure": {"cell": {"a": 3.934, "c": 13.026}, "sites": [["Sr", "4e", 0, 0, 0.352], ["Ru", "2a", 0, 0, 0], ["O", "4c", 0, 0.5, 0], ["O", "4e", 0, 0, 0.1626]], "relaxed_in": "BLYP", "starting_structure": "a measured one from the Crystallography Open Database"}, "values": {"bulk_modulus_in_GPa": 123, "shear_modulus_in_GPa": 62, "Young's_modulus_in_GPa": 160}, "notes_on_the_results": {"notes": ["Elastic constants in GPa (atoms relaxed under strains of about 2%, x along a and y in the plane of a and b, averaged over magnetic domains): C₁₁ = 223, C₁₂ = 81.9, C₁₃ = 73.8, C₃₃ = 204, C₄₄ = 60.2, C₆₆ = 51.9.", "A polycrystal, by Hill's mean: bulk modulus 123 GPa, shear modulus 62.2 GPa, Young's modulus 160 GPa, Poisson's ratio 0.28."]}, "run_times": {"this_calculation": ["Our DFT code, BLYP relaxation in a fixed cell for the elastic constants, 13 runs (28 atoms, 252 k-points, spin-polarised): from 2.5 min (6 steps) to 5.2 min (5 steps) on 16 vCPUs, summing to 53 min."]}}